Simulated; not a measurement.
{"formula": "YTaO4", "space_group": "P2/c", "property": "relaxed structure and ground state", "method": {"name": "revPBE+D3", "program": "dft", "in_general": "The crystal is relaxed with density functional theory in a plane-wave PAW code, using revPBE+D3, with spin. That is revPBE, a GGA functional, with the D3(BJ) correction for dispersion forces. DFT starts from a learned potential's guess (PET-MAD or PET-OMat) where that lies near the starting structure, and from the starting structure too where the guess goes far. A few collinear magnetic orders are tried wherever a moment survives, and the relaxation keeps the starting symmetry unless such an order lowers it. All this is at 0 K, for perfectly ordered crystals, without zero-point energy, spin–orbit coupling or a Hubbard U."}, "values": {"volume_Å3_per_atom": 12.31, "density_g_per_cm3": 7.51, "formation_energy_eV_per_atom": -3.217, "band_gap_eV": 4.11, "least_direct_gap_eV": 4.5, "magnetic_order": "none"}, "structure": {"cell": {"a": 5.12, "b": 5.464, "c": 5.314, "beta": 96.56}, "sites": [["Y", "2e", 0, 0.2341, 0.25], ["Ta", "2f", 0.5, 0.6954, 0.25], ["O", "4g", 0.2511, 0.082, 0.5981], ["O", "4g", 0.2668, 0.4363, 0.9922]], "relaxed_in": "revPBE+D3", "starting_structure": "a measured one from the Crystallography Open Database", "before_relaxation": {"space_group": "P2/c", "cell": {"a": 5.111, "b": 5.451, "c": 5.298, "beta": 96.45}, "sites": [["Y", "2e", 0, 0.2342, 0.25], ["Ta", "2f", 0.5, 0.6944, 0.25], ["O", "4g", 0.252, 0.084, 0.602], ["O", "4g", 0.268, 0.434, 0.989]]}}, "measured": ["Measured at an unlisted temperature: a = 5.111 Å, b = 5.451 Å, c = 5.298 Å and β = 96.45° (Brixner and Chen, Journal of the Electrochemical Society 130, 2435, 1983; COD 1535553). The relaxed volume is 0.7% larger. In the measured cell, the relaxed fractional coordinates put every atom within 0.03 Å of its measured place."], "notes_on_the_results": {"notes": ["Relaxed YTaO₄: space group P2/c, 12 atoms in the primitive cell, 12.31 Å³ per atom, 7.51 g/cm³", "Neighbours: Y has 8 O at 2.29 to 2.52 Å. Ta has 6 O (2 at 1.88, 2 at 1.99 and 2 at 2.22 Å). O1 has 1 Ta at 1.88 Å and 2 Y at 2.29 and 2.35 Å. O2 has 2 Ta at 1.99 and 2.22 Å and 2 Y at 2.32 and 2.52 Å. The shortest Ta–Ta distance is 3.41 Å, Y–Ta 3.49 Å and Y–Y 3.69 Å.", "Formation energy: −3.217 eV per atom, from hcp Y (space group P6_3/mmc), bcc Ta (space group Im-3m) and O₂ molecules.", "Magnetism: no moments survive from a start with parallel spins.", "Band gap (revPBE+D3): 4.11 eV, indirect, from Γ to a point near k = (0.34, 0.5, 0.35). The least direct gap is 4.50 eV, at a point near k = (0.28, 0.29, 0.27). Here k is in the reciprocal axes of the conventional cell."]}, "run_times": {"this_calculation": ["revPBE+D3 single point, 2 runs (12 atoms): 14 s (280 k-points) and 23 s (72 k-points, spin-polarised) on 4 vCPUs.", "revPBE+D3 relaxation (12 atoms, 72 k-points, 6 steps): 19 s on 4 vCPUs (AMD EPYC).", "revPBE+D3 single point with band energies, 3 runs (12 atoms, 72 k-points): from 7 s (bands at 39 k-points) to 15 s (bands at 148 k-points) on 4 vCPUs (AMD EPYC), summing to 31 s.", "s-dftd3, D3 dispersion energies at several volumes (12 atoms): 2 s on 4 vCPUs (Intel Xeon).", "Together these used 5.9 vCPU-minutes."]}}